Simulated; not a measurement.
{"molecule": "W(CO)3(N2)", "what": "How tricarbonyl(dinitrogen)tungsten ionises, takes up an electron and breaks into ions, in the gas", "formula": "C3N2O3W", "ligands": {"CO": "carbonyl", "N2": "dinitrogen"}, "about": "Each species is calculated as one molecule in vacuum, in its lowest form found. Molecules are chosen to fill series, and some have never been made.", "series": ["The ions of M(CO)3(N2), in the gas", "The ions of W(CO)3L (L neutral), in the gas", "The ions of W(CO)ₙ(N2), in the gas", "Ions by the loss of CO from M(CO)3(N2), in the gas", "Ions by the loss of CO from W(CO)3L (L neutral), in the gas", "Ions by the loss of CO from W(CO)ₙ(N2), in the gas", "Ions by the loss of N2 from M(CO)3(N2), in the gas", "Ions by the loss of L from W(CO)3L (L neutral), in the gas", "Ions by the loss of N2 from W(CO)ₙ(N2), in the gas"], "method": {"program": "PySCF 2.15.1, with density fitting. Our own code converges most of its orbitals, by direct minimisation, moves the atoms, and does some of its sums in a faster order.", "structures": "Relaxed in ωB97X-D3(BJ) and def2-TZVP (def2-SVP on C and H past 12 atoms), with core potentials beyond Kr, and with diffuse s and p functions for an anion. Differences of its forces gave the harmonic vibrations. Hirshfeld's charges and spins rest on spherical, spin-restricted Hartree–Fock atoms in their ground configurations, with fractional fillings.", "search": "A neutral's shapes, conformers and spins were searched with the learned potential OrbMol-v2, and then with DFT. Each ion was relaxed in its likely spins, first in def2-SVP, from the neutral's structure, from forms that the potential proposed and, with up to 8 atoms, from stretched and bent ones. It's the lowest form that any start reached, even if its bonds changed. Other isomers weren't searched for, and may lie lower.", "energies": "Differences of single points on those structures, with all electrons and scalar relativity (X2C), in x2c-TZVPPall with diffuse s, p and d functions (on H, x2c-TZVPall with a diffuse s). Each electronic state is the lowest found in ωB97X-D3(BJ), and the other methods start from it. Open shells are unrestricted, and so is a singlet where that was found to lower it. The main method is ωB97M-V, whose VV10 term is added after convergence, and B2GP-PLYP is a double hybrid. Each species has the spin that is lowest in ωB97M-V, unless all three other functionals put another lower. PBE0, and r²SCAN more so, tend to spread a hole or an extra electron too widely, which makes such ions too stable. An anion counts only if it holds its electron, in ωB97M-V and at its own structure, since the energy of one that doesn't depends on the basis.", "CCSD(T)": "On BHandHLYP's determinant of the same state, in x2c-QZVPPall with diffuse s to f functions (on H, x2c-TZVPPall with diffuse s and p). The empty orbitals are cut to the natural ones with fillings over about 10⁻⁴, and MP2 adds the rest. The valence is correlated, with the outer core of groups 1 to 12 and the filled d shell of groups 13 and 14. It isn't extrapolated to a complete basis.", "shared_terms": "Every method's value includes the same spin–orbit shift, from two-component X2C with Boettger's screening, in a split-valence basis, with 30% exact and 70% non-collinear Slater exchange, whose spin part is scaled where a transition metal's spin would otherwise change. In tests that scaling itself lowered a state by up to 0.14 eV (2% of an ionisation energy), and which states had it isn't recorded. The shift can also miss much of a degenerate level's lowering, which matters most in small radicals of heavy metals. Adiabatic values and thresholds are for 0 K, with the same unscaled zero-point energies. Vertical ones have none. An affinity is positive where the anion lies below the neutral.", "neutrals_whose_search_was_refined_in_PBE0-D3(BJ)_in_dft": ["CO", "W(CO)3", "N2"]}, "checks_against_measurements": ["On 24 measured vertical ionisation energies of transition metals' compounds (d⁰ and d¹⁰ halides and oxides, metallocenes and two carbonyls), ωB97M-V is off by a mean of 0.22 eV (2.3%), which passes the limit of 5% that was set beforehand, as do its trends. It had no case like this one, so this counts as unchecked.", "On 23 measured adiabatic ionisation energies of transition metals' compounds (small oxides, carbonyls, Cp compounds and three monofluorides), ωB97M-V is off by a mean of 0.22 eV (2.9%), which passes the limit of 5% that was set beforehand, as do its trends. It had no case like this one, so this counts as unchecked.", "On 36 measured adiabatic electron affinities of transition metals' compounds (mostly oxides and carbonyls, with only two halides), ωB97M-V is off by a mean of 0.20 eV (9.8%), which passes the limit of 12% that was set beforehand, as do its trends. It had no case like this one, so this counts as unchecked.", "On 14 measured vertical detachment energies (two thirds of them of metal halides' closed-shell anions), ωB97M-V is off by a mean of 0.13 eV (2.7%), but that is too few to judge. It gave no value for 1 more. Its mean signed error is -2.0%, and its largest is 0.22 eV. Its differences between related molecules are 17% off, and 5 of the 5 that are clearly not zero have the right sign. The other methods' mean errors are PBE0-D3(BJ) 11.1% on 14, r²SCAN-D4 15.0% on 14, B2GP-PLYP-D3(BJ) 5.4% on 14, CCSD(T) 1.2% on 14.", "On 16 measured thresholds of dissociative ionisation (of halomethanes, three hydrides and three carbonyls), ωB97M-V is off by a mean of 0.25 eV (2.1%), which passes the limit of 3% that was set beforehand, as do its trends. It had no case like this one, so this counts as unchecked.", "Vertical affinities and the other thresholds have no check of their own."], "check_of_the_search": "120 of these molecules, of up to 25 atoms, were drawn at random and calculated again from other starts, with twice the search. Of 63 main-group ones, 59 kept their ionisation energies and adiabatic affinity within 0.05 eV (about 0.5% of an ionisation energy), and in 1 a value changed by over 0.2 eV or only one search found the ion. Of 57 with a transition metal, 54 kept their ionisation energies and adiabatic affinity within 0.05 eV (about 0.5% of an ionisation energy), and in none a value changed by over 0.2 eV or only one search found the ion.", "check_in_a_second_code": "Psi4 1.11 repeated ωB97M-V's single points for 56 small molecules drawn at random, from its own first guess and with no search for the electronic state. Of 99 adiabatic ionisation energies and affinities, 88 agree within 0.02 eV (about 0.2% of an ionisation energy, or 1% of an affinity), and 9 differ by over 0.1 eV. In 8 of those Psi4's total energies are the higher, as they would be if it stopped in a higher state. The median difference is 0.3 meV. ", "doubts": ["Some of these results are doubtful; see the notes after them."], "ionisation": {"vertical_ionisation_energy": {"eV": {"ωB97M-V": 7.75, "PBE0-D3(BJ)": 8.11, "r²SCAN-D4": 8.2, "B2GP-PLYP-D3(BJ)": 8.15, "CCSD(T)": 8.0}, "agreement": "They agree on its sign, and span 0.45 eV (6% of ωB97M-V's).", "of_which_eV": {"spin–orbit": -0.11}}, "adiabatic_ionisation_energy": {"eV": {"ωB97M-V": 7.61, "PBE0-D3(BJ)": 8.05, "r²SCAN-D4": 8.22, "B2GP-PLYP-D3(BJ)": 8.11, "CCSD(T)": 7.92}, "agreement": "They agree on its sign, and span 0.61 eV (8% of ωB97M-V's).", "of_which_eV": {"zero-point": -0.02, "spin–orbit": -0.03}}, "the_ion's_relaxation_from_the_neutral's_structure_in_ωB97M-V_eV": -0.2, "the_orbital_that_is_emptied_in_ωB97M-V": {"percent_on": {"W 5d": 66, "O 2p": 17, "C 2p": 10, "N 2p": 6}, "rms_radius_Å": 1.9, "without_that_electron_it_is_a": "doublet"}}, "attachment": {"vertical_electron_affinity": {"eV": {"ωB97M-V": 1.56, "PBE0-D3(BJ)": 1.74, "r²SCAN-D4": 1.82, "B2GP-PLYP-D3(BJ)": 1.65, "CCSD(T)": 1.63}, "agreement": "They agree on its sign, and span 0.26 eV (17% of ωB97M-V's).", "of_which_eV": {"spin–orbit": 0.03}}, "adiabatic_electron_affinity": {"eV": {"ωB97M-V": 1.7, "PBE0-D3(BJ)": 1.88, "r²SCAN-D4": 1.99, "B2GP-PLYP-D3(BJ)": 1.71, "CCSD(T)": 1.72}, "agreement": "They agree on its sign, and span 0.29 eV (17% of ωB97M-V's).", "of_which_eV": {"zero-point": 0.06, "spin–orbit": 0.03}}, "anion's_vertical_detachment_energy": {"eV": {"ωB97M-V": 2.23, "PBE0-D3(BJ)": 2.35, "r²SCAN-D4": 2.34, "B2GP-PLYP-D3(BJ)": 2.12, "CCSD(T)": 2.13}, "agreement": "They agree on its sign, and span 0.23 eV (10% of ωB97M-V's).", "of_which_eV": {"spin–orbit": 0.02}}, "the_ion's_relaxation_from_the_neutral's_structure_in_ωB97M-V_eV": -0.09, "the_extra_electron's_orbital_in_the_relaxed_anion_in_ωB97M-V": {"percent_on": {"N 2p": 58, "W 5d": 15, "C 2p": 9, "beyond the free atoms' filled and partly filled shells": 8}, "rms_radius_Å": 2.0, "without_that_electron_it_is_a": "singlet"}}, "breaking": {"a_threshold_is": "The least energy that an electron has to bring, for two parts at rest in their lowest forms. An ion can appear later than that, since no barrier or rate of breaking is calculated, and attachment happens only at the molecule's resonances, which aren't calculated either. A negative threshold means that the step gives out energy. To break a bond into neutrals or an ion pair, an electron usually has to excite the molecule first, which can take several eV more than the energy given. Only the breaks that are listed were calculated, and another, such as one within a ligand or the loss of H2 or HX, may need less.", "breaks": [{"parts": [{"species": "W(CO)2(N2)", "name": "dicarbonyl(dinitrogen)tungsten", "spins": {"W(CO)2(N2)": "singlet", "W(CO)2(N2)⁺": "quartet", "W(CO)2(N2)⁻": "doublet"}, "in_ωB97M-V_eV": {"adiabatic ionisation energy": 7.19, "adiabatic electron affinity": 1.57}}, {"species": "CO", "name": "carbon monoxide", "spins": {"CO": "singlet", "CO⁺": "doublet"}, "in_ωB97M-V_eV": {"adiabatic ionisation energy": 14.21}, "notes": ["No form of CO⁻ was found that holds its electron and lies less than 1 eV above CO, in ωB97X-D3(BJ) and without zero-point energy."]}], "thresholds": [{"bond dissociation energy at 0 K": "W(CO)3(N2) → W(CO)2(N2) + CO", "eV": {"ωB97M-V": 2.37, "PBE0-D3(BJ)": 2.6, "r²SCAN-D4": 2.67, "B2GP-PLYP-D3(BJ)": 2.54, "CCSD(T)": 2.37}, "agreement": "They agree on its sign, and span 0.30 eV (13% of ωB97M-V's).", "of_which_eV": {"zero-point": -0.09, "spin–orbit": -0.02}}, {"dissociative ionisation": "e⁻ + W(CO)3(N2) → W(CO)2(N2)⁺ + CO + 2 e⁻", "eV": {"ωB97M-V": 9.56, "PBE0-D3(BJ)": 10.3, "r²SCAN-D4": 10.6, "B2GP-PLYP-D3(BJ)": 10.44, "CCSD(T)": 9.97}, "agreement": "They agree on its sign, and span 1.04 eV (11% of ωB97M-V's).", "of_which_eV": {"zero-point": -0.12, "spin–orbit": 0.07}, "dissociation_energy_of_W(CO)3(N2)⁺_into_these_in_ωB97M-V_eV": 1.95}, {"dissociative ionisation": "e⁻ + W(CO)3(N2) → W(CO)2(N2) + CO⁺ + 2 e⁻", "eV": {"ωB97M-V": 16.58, "PBE0-D3(BJ)": 16.58, "r²SCAN-D4": 16.5, "B2GP-PLYP-D3(BJ)": 16.57, "CCSD(T)": 16.37}, "agreement": "They agree on its sign, and span 0.21 eV (1% of ωB97M-V's).", "of_which_eV": {"zero-point": -0.08, "spin–orbit": -0.02}, "dissociation_energy_of_W(CO)3(N2)⁺_into_these_in_ωB97M-V_eV": 8.98}, {"dissociative attachment": "e⁻ + W(CO)3(N2) → W(CO)2(N2)⁻ + CO", "eV": {"ωB97M-V": 0.8, "PBE0-D3(BJ)": 0.83, "r²SCAN-D4": 0.78, "B2GP-PLYP-D3(BJ)": 0.75, "CCSD(T)": 0.55}, "agreement": "They agree on its sign, and span 0.28 eV (35% of ωB97M-V's).", "of_which_eV": {"zero-point": -0.1, "spin–orbit": -0.05}, "dissociation_energy_of_W(CO)3(N2)⁻_into_these_in_ωB97M-V_eV": 2.5}, {"ion pair": "e⁻ + W(CO)3(N2) → W(CO)2(N2)⁻ + CO⁺ + e⁻", "eV": {"ωB97M-V": 15.01, "PBE0-D3(BJ)": 14.8, "r²SCAN-D4": 14.61, "B2GP-PLYP-D3(BJ)": 14.78, "CCSD(T)": 14.55}, "agreement": "They agree on its sign, and span 0.46 eV (3% of ωB97M-V's).", "of_which_eV": {"zero-point": -0.09, "spin–orbit": -0.05}}]}, {"parts": [{"species": "W(CO)3", "name": "tricarbonyltungsten", "spins": {"W(CO)3": "singlet", "W(CO)3⁺": "doublet", "W(CO)3⁻": "doublet"}, "in_ωB97M-V_eV": {"adiabatic ionisation energy": 7.76, "adiabatic electron affinity": 1.68}}, {"species": "N2", "name": "nitrogen", "spins": {"N2": "singlet", "N2⁺": "doublet"}, "in_ωB97M-V_eV": {"adiabatic ionisation energy": 15.95}, "notes": ["No form of N2⁻ was found that holds its electron and lies less than 1 eV above N2, in ωB97X-D3(BJ) and without zero-point energy."]}], "thresholds": [{"bond dissociation energy at 0 K": "W(CO)3(N2) → W(CO)3 + N2", "eV": {"ωB97M-V": 0.95, "PBE0-D3(BJ)": 1.14, "r²SCAN-D4": 1.25, "B2GP-PLYP-D3(BJ)": 1.12, "CCSD(T)": 0.93}, "agreement": "They agree on its sign, and span 0.32 eV (34% of ωB97M-V's).", "of_which_eV": {"zero-point": -0.07, "spin–orbit": 0.0}}, {"dissociative ionisation": "e⁻ + W(CO)3(N2) → W(CO)3⁺ + N2 + 2 e⁻", "eV": {"ωB97M-V": 8.71, "PBE0-D3(BJ)": 9.24, "r²SCAN-D4": 9.45, "B2GP-PLYP-D3(BJ)": 9.33, "CCSD(T)": 9.02}, "agreement": "They agree on its sign, and span 0.74 eV (8% of ωB97M-V's).", "of_which_eV": {"zero-point": -0.08, "spin–orbit": -0.03}, "dissociation_energy_of_W(CO)3(N2)⁺_into_these_in_ωB97M-V_eV": 1.11}, {"dissociative ionisation": "e⁻ + W(CO)3(N2) → W(CO)3 + N2⁺ + 2 e⁻", "eV": {"ωB97M-V": 16.91, "PBE0-D3(BJ)": 16.87, "r²SCAN-D4": 16.81, "B2GP-PLYP-D3(BJ)": 16.68, "CCSD(T)": 16.48}, "agreement": "They agree on its sign, and span 0.43 eV (3% of ωB97M-V's).", "of_which_eV": {"zero-point": -0.07, "spin–orbit": 0.0}, "dissociation_energy_of_W(CO)3(N2)⁺_into_these_in_ωB97M-V_eV": 9.3}, {"dissociative attachment": "e⁻ + W(CO)3(N2) → W(CO)3⁻ + N2", "eV": {"ωB97M-V": -0.72, "PBE0-D3(BJ)": -0.69, "r²SCAN-D4": -0.65, "B2GP-PLYP-D3(BJ)": -0.73, "CCSD(T)": -0.95}, "agreement": "They agree on its sign, and span 0.30 eV (42% of ωB97M-V's).", "of_which_eV": {"zero-point": -0.08, "spin–orbit": -0.05}, "dissociation_energy_of_W(CO)3(N2)⁻_into_these_in_ωB97M-V_eV": 0.98}, {"ion pair": "e⁻ + W(CO)3(N2) → W(CO)3⁻ + N2⁺ + e⁻", "eV": {"ωB97M-V": 15.23, "PBE0-D3(BJ)": 15.04, "r²SCAN-D4": 14.91, "B2GP-PLYP-D3(BJ)": 14.84, "CCSD(T)": 14.59}, "agreement": "They agree on its sign, and span 0.64 eV (4% of ωB97M-V's).", "of_which_eV": {"zero-point": -0.09, "spin–orbit": -0.05}}]}], "notes": ["In ωB97M-V the lowest dissociative ionisation here is e⁻ + W(CO)3(N2) → W(CO)3⁺ + N2 + 2 e⁻, at 8.71 eV. It's the lowest in the other methods too.", "In ωB97M-V the lowest dissociative attachment here is e⁻ + W(CO)3(N2) → W(CO)3⁻ + N2, at -0.72 eV. It's the lowest in the other methods too."]}, "structures": [{"species": "W(CO)3(N2)", "spin": "singlet", "spins_relaxed": ["singlet", "triplet", "quintet"], "starts_relaxed": {"by the learned potential": 42, "by DFT": 6}, "in_ωB97X-D3(BJ)": {"parts": [{"part": "W", "count": 1, "Hirshfeld_charge_e": 0.3}, {"part": "CO", "count": 2, "distances_Å": {"W–C": 1.921}, "Hirshfeld_charge_e": -0.14}, {"part": "CO", "count": 1, "distances_Å": {"W–C": 1.987}, "Hirshfeld_charge_e": -0.09}, {"part": "N2", "count": 1, "distances_Å": {"W–N": 2.142}, "Hirshfeld_charge_e": 0.07}], "angles_degrees": {"C–W–C": [86, 87], "C–W–N": [94, 178]}, "zero_point_energy_eV": 0.911, "atoms_Å": "W 0.000 0.000 0.000; C 0.502 1.493 -1.099; O 0.819 2.377 -1.771; C 1.842 0.045 0.744; O 2.924 0.080 1.124; C 0.688 -1.114 -1.406; O 1.113 -1.765 -2.259; N -2.010 -0.057 -0.737; N -3.034 -0.083 -1.136"}}, {"species": "W(CO)3(N2)⁺", "spin": "doublet", "⟨S²⟩_in_ωB97M-V": 0.75, "spins_relaxed": ["doublet", "quartet"], "electronic_energies_of_other_low_spins_over_this_one_eV": {"quartet": {"ωB97M-V": 0.24, "PBE0-D3(BJ)": 0.38, "r²SCAN-D4": 0.49, "B2GP-PLYP-D3(BJ)": 0.47}}, "starts_relaxed": {"by the learned potential": 40, "by DFT": 4}, "in_ωB97X-D3(BJ)": {"parts": [{"part": "W", "count": 1, "Hirshfeld_charge_e": 0.54, "Hirshfeld_spin": 0.7}, {"part": "CO", "count": 1, "distances_Å": {"W–C": 1.974}, "Hirshfeld_charge_e": 0.07, "Hirshfeld_spin": 0.1}, {"part": "CO", "count": 1, "distances_Å": {"W–C": 2.05}, "Hirshfeld_charge_e": 0.12, "Hirshfeld_spin": 0.09}, {"part": "CO", "count": 1, "distances_Å": {"W–C": 1.961}, "Hirshfeld_charge_e": 0.05, "Hirshfeld_spin": 0.06}, {"part": "N2", "count": 1, "distances_Å": {"W–N": 2.2}, "Hirshfeld_charge_e": 0.21, "Hirshfeld_spin": 0.04}], "angles_degrees": {"C–W–C": [82, 83, 94], "C–W–N": [91, 99, 175]}, "zero_point_energy_eV": 0.893, "atoms_Å": "W 0.000 0.000 0.000; C 0.443 1.493 -1.213; O 0.708 2.332 -1.929; C 1.879 -0.078 0.816; O 2.926 -0.134 1.234; C 0.826 -1.044 -1.440; O 1.318 -1.625 -2.283; N -2.083 -0.005 -0.708; N -3.115 -0.013 -1.067"}}, {"species": "W(CO)3(N2)⁻", "spin": "doublet", "⟨S²⟩_in_ωB97M-V": 0.76, "spins_relaxed": ["doublet", "quartet"], "starts_relaxed": {"by the learned potential": 36, "by DFT": 5}, "in_ωB97X-D3(BJ)": {"parts": [{"part": "W", "count": 1, "Hirshfeld_charge_e": 0.11, "Hirshfeld_spin": 0.29}, {"part": "CO", "count": 2, "distances_Å": {"W–C": 1.918}, "Hirshfeld_charge_e": -0.27, "Hirshfeld_spin": 0.0}, {"part": "CO", "count": 1, "distances_Å": {"W–C": 1.945}, "Hirshfeld_charge_e": -0.28, "Hirshfeld_spin": 0.06}, {"part": "N2", "count": 1, "distances_Å": {"W–N": 2.099}, "Hirshfeld_charge_e": -0.29, "Hirshfeld_spin": 0.65}], "angles_degrees": {"C–W–C": [84, 85], "C–W–N": [118, 119, 147]}, "zero_point_energy_eV": 0.851, "atoms_Å": "W 0.000 0.000 0.000; C 0.877 1.488 -0.834; O 1.404 2.406 -1.334; C 1.520 -0.017 1.214; O 2.441 -0.026 1.933; C 1.111 -1.052 -1.154; O 1.786 -1.708 -1.850; N -2.079 -0.193 -0.212; N -3.214 -0.299 -0.291"}}], "notes_on_the_results": {"doubts": ["ωB97M-V is 0.64 eV from CCSD(T) for e⁻ + W(CO)3(N2) → W(CO)3⁻ + N2⁺ + e⁻ (and over 0.35 eV for 3 more thresholds), so the main value is unsure.", "CCSD(T) is unsure, since its triples move it by 0.74 eV for e⁻ + W(CO)3(N2) → W(CO)2(N2)⁺ + CO + 2 e⁻."]}, "run_times": ["search over shapes, conformers and spins, with the learned potential OrbMol-v2, 2 runs (7 to 9 atoms): 38 to 42 s each on 4 vCPUs (AMD EPYC).", "ωB97X-D3(BJ) relaxations of a neutral species, with its vibrations, and its single points in four functionals and with spin–orbit coupling, and its ions at that structure, its Hartree–Fock orbitals and its dipole in small fields, in PySCF, 3 runs (7 to 9 atoms): 1,109 to 2,238 s each on 8 vCPUs (AMD EPYC).", "CCSD(T) in a quadruple-zeta basis, in PySCF, 6 runs (9 atoms): 885 to 11,125 s each on 32 vCPUs (AMD EPYC, Intel Xeon).", "search over the ions' shapes, conformers and spins, with the learned potential OrbMol-v2, 3 runs (7 to 9 atoms): 42 to 64 s each on 4 vCPUs (AMD EPYC, Intel Xeon).", "ωB97X-D3(BJ) relaxations of a cation, with its vibrations, and its single points in four functionals and with spin–orbit coupling, in PySCF, 3 runs (7 to 9 atoms): 1,256 to 1,843 s each on 8 vCPUs (AMD EPYC).", "ωB97X-D3(BJ) relaxations of an anion, with its vibrations, and its single points in four functionals and with spin–orbit coupling, in PySCF, 3 runs (7 to 9 atoms): 1,419 to 1,973 s each on 8 vCPUs (AMD EPYC, Intel Xeon).", "CCSD(T) in a quadruple-zeta basis, in PySCF, 12 runs (7 atoms): 379 to 12,671 s each on 16 vCPUs (AMD EPYC, Intel Xeon).", "ωB97X-D3(BJ) relaxations of a neutral species, with its vibrations, and its single points in four functionals and with spin–orbit coupling, and its ions at that structure, its Hartree–Fock orbitals and its dipole in small fields, in PySCF, 2 runs (2 atoms): 21 to 27 s each on 4 vCPUs (AMD EPYC).", "CCSD(T) in a quadruple-zeta basis, in PySCF, 4 runs (2 atoms): 7 to 13 s each on 4 vCPUs (AMD EPYC).", "ωB97X-D3(BJ) relaxations of a cation, with its vibrations, and its single points in four functionals and with spin–orbit coupling, in PySCF, 2 runs (2 atoms): 26 to 27 s each on 4 vCPUs (AMD EPYC).", "ωB97X-D3(BJ) relaxations of an anion, in PySCF, 2 runs (2 atoms): 14 s each on 4 vCPUs (AMD EPYC)."]}